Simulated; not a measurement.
{"formula": "ZrCuZn", "space_group": "P-6m2", "property": "Bader charges", "method": {"name": "r²SCAN, with Bader's analysis of the density", "program": "our DFT code", "known_error": "In our tests on over 100 crystals, our DFT code's and VASP's mean charges of an element differed by 0.01 e in the median, and by about 0.3 e at most, in perchlorates, where our DFT code's match a calculation with all the electrons."}, "notes": ["A Bader charge is not an oxidation state: in a salt it's usually smaller, and in an alloy it also counts how the atoms share the space.", "Our own script averages the atoms' charges, and gives any maximum of the density on a bond between two like atoms of a non-metal or metalloid to those atoms.", "Electrons between the atoms, as in an electride, count as an atom's unless the density has a maximum there."], "caution": "The crystal's structure or ground state is in some doubt; see the notes after the results.", "values": {"mean_charges_e": {"Zr": 1.27, "Cu": -0.73, "Zn": -0.54}, "mean_basin_volumes_Å3": {"Zr": 15.0, "Cu": 16.3, "Zn": 16.3}}, "structure": {"cell": {"a": 4.365, "c": 2.881}, "sites": [["Zr", "1a", 0, 0, 0], ["Cu", "1d", "1/3", "2/3", 0.5], ["Zn", "1f", "2/3", "1/3", 0.5]], "relaxed_in": "r²SCAN", "starting_structure": "a calculated one from the Alexandria database"}, "ground_state": {"method": "r²SCAN", "program": "our DFT code", "energy_above_hull_meV_per_atom": 51, "magnetic_order": "none"}, "notes_on_the_results": {"notes": ["The remaining notes are on the crystal's structure and ground state.", "Another structure of this formula, one from Alexandria in space group P-62m, lies 47 meV per atom below the crystal."]}, "run_times": {"this_property": ["Our DFT code, r²SCAN single point with Bader charges (3 atoms, 5,175 k-points): 28 s on 4 vCPUs (Intel Xeon)."]}}